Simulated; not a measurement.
{"formula": "Ti3AuCN", "space_group": "P-3m1", "property": "Bader charges", "method": {"name": "r²SCAN, with Bader's analysis of the density", "program": "our DFT code", "known_error": "In our tests on over 100 crystals, our DFT code's and VASP's mean charges of an element differed by 0.01 e in the median, and by about 0.3 e at most, in perchlorates, where our DFT code's match a calculation with all the electrons."}, "notes": ["Sites are numbered by element in the order of the structure's list, and are given only where an element's atoms differ by 0.05 e or more.", "A Bader charge is not an oxidation state: in a salt it's usually smaller, and in an alloy it also counts how the atoms share the space.", "Our own script averages the atoms' charges, and gives any maximum of the density on a bond between two like atoms of a non-metal or metalloid to those atoms.", "Electrons between the atoms, as in an electride, count as an atom's unless the density has a maximum there.", "The values leave out spin–orbit coupling."], "values": {"mean_charges_e": {"Ti": 1.65, "Au": -1.16, "C": -1.94, "N": -1.87}, "charges_of_unlike_sites_e": {"Ti1": 1.71, "Ti2": 1.74, "Ti3": 1.62, "Ti4": 1.62}, "mean_basin_volumes_Å3": {"Ti": 8.8, "Au": 23.5, "C": 12.7, "N": 11.5}}, "structure": {"cell": {"a": 3.058, "c": 18.308}, "sites": [["Ti", "1a", 0, 0, 0], ["Ti", "1b", 0, 0, 0.5], ["Ti", "2d", "1/3", "2/3", 0.1252], ["Ti", "2d", "1/3", "2/3", 0.3696], ["Au", "2c", 0, 0, 0.2464], ["C", "2d", "1/3", "2/3", 0.5709], ["N", "2d", "1/3", "2/3", 0.9322]], "relaxed_in": "r²SCAN", "starting_structure": "a calculated one from the Open Quantum Materials Database"}, "ground_state": {"method": "r²SCAN", "program": "our DFT code", "energy_above_hull_meV_per_atom": 46, "magnetic_order": "none"}, "run_times": {"this_property": ["Our DFT code, r²SCAN single point with Bader charges (12 atoms, 768 k-points): 29 s on 4 vCPUs (AMD EPYC)."]}}